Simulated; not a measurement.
{"formula": "Mg6Sn2Si", "space_group": "Immm", "property": "electric field gradients and quadrupole couplings", "method": {"name": "r²SCAN", "program": "dft", "known_error": "In our tests on 74 crystals, 83 quadrupole couplings of various elements lay typically 10% from the measured ones, and within 25% four times in five, though small ones can be far off."}, "notes": ["The gradients are for atoms at rest. Vzz is the tensor's principal value of largest size. A coupling is the size of eQVzz/h, for the isotope's tabulated quadrupole moment Q (Stone, IAEA, INDC(NDS)-0833, 2021). A site's number counts its element's sites in the structure's order.", "Spin–orbit coupling is left out, which can move the gradients at and beside Sn. In our tests it moved some heavy elements' by next to nothing, and Bi's in Bi₂Se₃ by over half."], "caution": "The crystal's structure or ground state is in some doubt; see the notes after the results.", "structure": {"cell": {"a": 4.684, "b": 6.629, "c": 14.027}, "sites": [["Mg", "4g", 0, 0.2629, 0], ["Mg", "8l", 0, 0.2428, 0.3399], ["Sn", "4i", 0, 0, 0.1662], ["Si", "2c", 0.5, 0.5, 0]], "relaxed_in": "r²SCAN", "starting_structure": "a calculated one from the Materials Project"}, "values": {"sites": {"Mg1": {"Vzz_1e21_V_per_m2": 0.156, "asymmetry": 0.02, "Vzz_axis": "along b (towards a neighbouring Mg)", "isotope": "25Mg", "quadrupole_coupling_size_MHz": 0.748, "highest_NQR_line_MHz": 0.224}, "Mg2": {"Vzz_1e21_V_per_m2": -0.22, "asymmetry": 0.46, "Vzz_axis": "at 16° to its shortest bond (to Si)", "isotope": "25Mg", "quadrupole_coupling_size_MHz": 1.04, "highest_NQR_line_MHz": 0.3}, "Sn": {"Vzz_1e21_V_per_m2": -1.91, "asymmetry": 0.12}, "Si": {"Vzz_1e21_V_per_m2": 0.91, "asymmetry": 0.14}}}, "ground_state": {"method": "r²SCAN", "program": "dft", "energy_above_hull_meV_per_atom": 11, "magnetic_order": "none"}, "notes_on_the_results": {"notes": ["The remaining notes are on the crystal's structure and ground state.", "In r²SCAN, a gap as narrow as this crystal's is often half the real one, or less."]}, "run_times": {"this_property": ["r²SCAN single point with electric field gradients (9 atoms, 200 k-points): 10 s on 4 vCPUs (AMD EPYC)."]}}